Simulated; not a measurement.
{"formula": "Sm3MnGaS7", "space_group": "P6_3", "property": "surface energy and band edges", "of": {"face": "(0 0 0 1)", "terminations": ["S, with 3 Sm at 1.31 Å beneath it as cut", "Ga, with Mn at 0.69 Å and 3 S at 0.94 Å beneath it as cut"]}, "method": {"name": "r²SCAN on a slab", "program": "our DFT code"}, "notes": ["The cut isn't flat, but goes round some atoms.", "The slab's two sides differ, so its energy and stress are their means, and any pair of numbers is in the order of the terminations.", "The slab is bare and stoichiometric. A learned potential (PET-OMat) chose its cut.", "The remaining notes are on the crystal's structure and ground state.", "Sm is calculated as trivalent, with its 4f electrons held in the core, so their moment and levels are left out. Its PAW file is pslibrary's, regenerated with an added f projector that was set by agreement with VASP.", "Sm's empty 4f level may really lie below the conduction band, and narrow the gap.", "r²SCAN can choose the wrong magnetic order, or give one to a crystal that really has none."], "caution": "Some of these results are doubtful; see the notes after them.", "values": {"mean_surface_energy_J_per_m2": null, "ionisation_energy_eV": null, "electron_affinity_eV": null}, "structure": {"cell": {"a": 9.863, "c": 6.159}, "sites": [["Sm", "6c", 0.1511, 0.3781, 0], ["Mn", "2a", 0, 0, 0.31], ["Ga", "2b", "1/3", "2/3", 0.4223], ["S", "2b", "1/3", "2/3", 0.7868], ["S", "6c", 0.1, 0.2398, 0.5751], ["S", "6c", 0.0928, 0.5728, 0.2692]], "relaxed_in": "r²SCAN", "starting_structure": "a calculated one from the Materials Project", "slab": {"atoms": 72, "thickness_A": 18.5, "surface_cell": {"a": 9.86, "b": 9.86, "gamma": 120.0}}}, "ground_state": {"method": "r²SCAN", "program": "our DFT code", "energy_above_hull_meV_per_atom": 0, "magnetic_order_without_4f_moments": "antiferromagnetic"}, "notes_on_the_results": {"notes": ["As cut, the slab has an electric field inside, from a polar cut or from charge that passes between its sides, and it wasn't relaxed. Another termination of this face needn't have one. Such a field tilts a slab's levels, and makes its energy depend on its thickness. So its figures are unreliable, and none is given as a value.", "The cut breaks 7.1 Sm–S (2.88 to 3.03 Å), 3.6 Mn–S (2.63 Å) and 2.4 Ga–S (2.24 Å) bonds per nm², besides 3.6 Sm–Mn (3.45 Å), 3.6 Sm–S (3.74 Å) and 1.2 Mn–Mn (3.08 Å) contacts, for the two new faces together.", "The remaining notes are on the crystal's structure and ground state.", "Without a U, the gap in r²SCAN of a compound with moments on an open d shell can be several times too narrow."], "on_the_method": {"known_error": "None applies, since it gives no value."}}, "run_times": {"this_property": ["The learned potential PET-OMat, first guess at the structure, which DFT may not use (24 atoms): 10 s on 4 vCPUs (AMD EPYC).", "The learned potential PET-OMat, screening and relaxations of candidate slabs, 6 runs: from 53 s (at most 96 atoms, 1 face) to 4.7 min (at most 96 atoms, 13 faces) on 16 vCPUs, summing to 13 min.", "Our DFT code, r²SCAN single point, 18 runs (spin-polarised): from 14 s (24 atoms, 36 k-points) to 5.6 min (120 atoms, 6 k-points, cell with vacuum) on 16 vCPUs, summing to 41 min.", "Our DFT code, r²SCAN single point, 2 runs (120 atoms, 30 k-points, spin-polarised, cell with vacuum): 12 to 16 min each on 32 vCPUs (AMD EPYC).", "Our DFT code, r²SCAN relaxation in a fixed cell, 4 runs (spin-polarised, cell with vacuum): from 78 s (48 atoms, 6 k-points, 5 steps) to 2.7 min (120 atoms, 3 k-points, 5 steps) on 16 vCPUs (AMD EPYC), summing to 8.3 min.", "Our DFT code, r²SCAN single point with band energies, 3 runs (spin-polarised): from 16 s (24 atoms, 36 k-points, bands at 1 k-point) to 9.2 min (120 atoms, 8 k-points, bands at 17 k-points, cell with vacuum) on 16 vCPUs (AMD EPYC), summing to 14 min.", "Our DFT code, HSE06 single point with band energies (24 atoms, 36 k-points, bands at 2 k-points, spin-polarised): 7.6 min on 32 vCPUs (AMD EPYC).", "Our DFT code, HSE06 single point, unfinished (48 atoms, 4 k-points, spin-polarised, cell with vacuum): 15 h on 16 vCPUs (AMD EPYC).", "Our DFT code, HSE06 single point (72 atoms, 2 k-points, spin-polarised, cell with vacuum): 70 min on 32 vCPUs (Intel Xeon).", "Together these used 317 vCPU-hours.", "These runs were for 6 cuts of its faces together."]}}